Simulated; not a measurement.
{"formula": "BaWO4", "space_group": "I4_1/a", "property": "the optical frequencies, with the atoms that move in each", "method": {"name": "lattice dynamics at Γ, starting from the crystal as relaxed in PBE+D3", "program": "our DFT code", "run_in": "PBE+D3", "as_run": ["Our DFT code calculated the vibrations at Γ by perturbation theory in PBE+D3, for the relaxed crystal."], "in_general": "The harmonic frequencies at the zone centre of the primitive cell are calculated in the ground state's own method and magnetic order, for a metal or an insulator. They leave out the longitudinal shift, anharmonicity and the rest of the zone, so they can't show that a crystal is stable. Against 15 or more crystals' measurements, r²SCAN's and HSE06's highest frequency was typically 2 or 3% off, more if soft. Our DFT code gives the force constants, or VASP the forces on displaced atoms, from which our own scripts take them. The scripts impose the crystal's symmetry and the acoustic sum rule, and find the modes."}, "notes": ["Our DFT code calculated the vibrations at Γ by perturbation theory in PBE+D3, for the relaxed crystal."], "structure": {"origin_choice": 2, "cell": {"a": 5.645, "c": 12.714}, "sites": [["Ba", "4a", 0, 0.25, 0.125], ["W", "4b", 0, 0.25, 0.625], ["O", "16f", 0.1253, 0.0179, 0.7037]], "relaxed_in": "PBE+D3", "starting_structure": "a calculated one from the Materials Project"}, "values": {"lowest_optical_vibration_at_Γ_in_cm⁻¹": 63, "highest_vibration_at_Γ_without_the_longitudinal_shift_in_cm⁻¹": 911}, "notes_on_the_results": {"notes": ["Optical vibrations at Γ in cm⁻¹, each with the element that has the largest share of its kinetic energy: 63 (73% W), 76 (×2, 42% W), 98 (×2, 56% Ba), 100 (×2, 46% O), 110 (63% Ba), 127 (88% Ba), 129 (×2, 62% O), 153 (100% O), 188 (×2, 89% O), 204 (100% O), 259 (90% O), 291 (×2, 88% O), 317 (99% O), 320 (100% O), 338 (96% O), 341 (×2, 93% O), 368 (99% O), 375 (100% O), 780 (×2, 88% O), 786 (89% O), 791 (×2, 88% O), 813 (87% O), 909 (100% O), 911 (100% O). In a polar crystal these are the transverse frequencies.", "Each element's frequency in cm⁻¹, if one of its atoms moved in every primitive cell, all in step, with the other atoms held, as a root mean square over sites and directions: Ba 99, W 299 and O 505. The root mean square of all the frequencies at Γ, with the three acoustic ones as zero, is 432 cm⁻¹."]}, "run_times": {"this_calculation": ["Our DFT code, PBE+D3 DFPT Γ-point phonons with their ground state (12 atoms, 4×4×4 k-mesh): 57 s on 16 vCPUs (Intel Xeon)."]}}